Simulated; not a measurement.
{"title": "NH₂(g) + H* → NH₃(g), at a surface N atom on H-covered GaN(000-1)", "sort": "abstraction by a radical", "process": "epitaxy on GaN from the vapour, or its doping, pretreatment or contamination", "equation": "NH₂(g) + H* → NH₃(g)", "surface": "H-covered GaN(000-1): the face that ends in N. Three top atoms in four bear H. The site is a surface N atom. In the equation, * marks a group on the surface.", "molecules": ["the amino radical"], "series": [{"series": "abstraction by a radical, as the reaction changes (crystal: GaN; face: (000-1); cover of the other sites: H; at a surface N atom, with one top atom in four uncovered)", "what_changes": "the reaction", "here": "NH₂(g) + H* → NH₃(g)"}, {"series": "abstraction by a radical, as the face changes (reaction: NH₂(g) + H* → NH₃(g); crystal: GaN; cover of the other sites: H)", "what_changes": "the face", "here": "(000-1), at a surface N atom, with one top atom in four uncovered"}, {"series": "abstraction by a radical, as the crystal changes (reaction: NH₂(g) + H* → NH₃(g); face: (000-1); cover of the other sites: H)", "what_changes": "the crystal", "here": "GaN, at a surface N atom, with one top atom in four uncovered"}], "method": {"slab": "The slab has 8 atomic layers, and was built at the bulk's r²SCAN+rVV10 lattice constants. Its lowest two layers are held, as is the underside's ending of H on three dangling bonds in four and NH₃ on the fourth. The top's reconstruction and cover were chosen, and weren't tested against others. For this record DFT relaxed all but the 45 held atoms of the slab's 126 (Ga₄₈N₅₁H₂₇), in a periodic cell of 11.01 by 11.01 Å at 120° (1.05 nm²) that is 27.5 Å high.", "dft": "Plane-wave PAW DFT in our DFT code, with a cutoff of 510 eV (around which the plane waves fade out), a 2×2 mesh of k-points shifted from Γ by 0.5 and 0.5 of a step, Gaussian smearing of 0.02 eV and a dipole correction. Each gas is one molecule in a box, at the same cutoff. Structures were converged on r²SCAN+rVV10's own forces, to 0.03 eV/Å unless a doubt says otherwise, by our optimiser, in which a learned potential only chooses the next point. Each energy is then a single point with a search for lower electronic states, magnetic ones included. The values in HSE06-D3(BJ), rev-vdW-DF2 and RPBE are such single points on r²SCAN+rVV10's structures, and not those methods' own minima or saddles. RPBE has no dispersion term, so can put a state that dispersion binds, as it does a large adsorbed molecule, far too high.", "search": "Paths were searched with the potential PET-MAD (PET-MAD-S 1.6, learned from r²SCAN without spin), with D3(BJ) added. From 1 choice of reacting atoms it relaxed 106 poses with the bonds half made, tried to climb from 12 of them to saddles, and drove the bonds from 10 other starts, and found 19 paths, repeats included. 3 of the lowest paths were then tried in DFT. The record gives one that runs downhill from the gas if there is one, and otherwise the lowest, preferring those without side reactions. Each saddle has a negative curvature in DFT, and was followed down on both sides. A lower path, or another reaction altogether, may exist. Any barrier between the gas and the path's start wasn't searched for in DFT.", "zero_point_terms": "They are harmonic, from the vibrations of 8 atoms at and around the reacting bonds, with all the others held. Each is for r²SCAN+rVV10's own states, and needn't suit a method whose value is between others.", "warnings": "The optimiser's points go through the program's interface for dynamics, which can warn of a trajectory's energy whenever the search jumps to an unrelated structure. A real change of electronic state at a given structure shows against its single point, and is then listed as a doubt."}, "known_errors": ["This sort of step missed our check against measurements. Against 3 measured activation energies for an H atom to take hydrogen from silicon or diamond, with zero-point terms added and the lowest of our mechanisms for each, r²SCAN+rVV10 was off by 0.15 eV on average (131% of their mean size), and too low in each. Most of that error is diamond's, as silicon has almost no barrier.", "In 94 random steps of this kind, a second search with two to four times the tries found a path more than 0.1 eV lower, or one with no barrier, in 6, where barriers averaged 1.0 eV. Six slower ones hadn't ended, and neither search can find a mechanism that wasn't among its routes.", "On our structures, mostly of non-metals, VASP's single points repeated 133 of r²SCAN+rVV10's barriers to 0.008 eV on average (1% of their mean size), and 159 reaction energies to 0.012 eV (1%). A finer k-mesh moved such values by under 0.01 eV on average (under 1%), and by 0.17 eV at most.", "Energies are electronic ones, extrapolated to no smearing, with no zero-point, thermal or entropy terms and no spin–orbit coupling. They hold for this slab and coverage, and the slab's size wasn't varied for this case."], "reacting_bonds": {"site_and_mechanism": "the radical bonds to the H atom", "bonds_to_form": ["N127–H125"], "bonds_to_break": ["N5–H125"]}, "outcome": "One saddle was found on the path. The path's largest rise is from the path's end to the products apart.", "values": [{"quantity": "barrier", "definition": "The energy of the saddle less that of the path's start.", "eV": {"r²SCAN+rVV10": 0.37, "HSE06-D3(BJ)": 0.52, "rev-vdW-DF2": 0.19, "RPBE": 0.3}, "agreement": "The slab's 3 methods with dispersion span 0.33 eV, or 89% of r²SCAN+rVV10's value.", "zero_point_term_to_add_eV": {"r²SCAN+rVV10": -0.07}}, {"quantity": "saddle's energy from the gas", "definition": "The energy of the saddle less that of the reactants apart. It's negative where the saddle lies below the gas's level.", "eV": {"r²SCAN+rVV10": -0.09, "HSE06-D3(BJ)": 0.04, "rev-vdW-DF2": -0.25, "RPBE": 0.13}, "agreement": "The slab's 3 methods with dispersion disagree on the sign, and span 0.29 eV. RPBE, without dispersion, has the opposite sign to r²SCAN+rVV10.", "zero_point_term_to_add_eV": {"r²SCAN+rVV10": -0.02}}, {"quantity": "reverse barrier", "definition": "The energy of the saddle less that of the path's end.", "eV": {"r²SCAN+rVV10": 0.46, "HSE06-D3(BJ)": 0.52, "rev-vdW-DF2": 0.4, "RPBE": 0.48}, "agreement": "The slab's 3 methods with dispersion span 0.12 eV, or 26% of r²SCAN+rVV10's value.", "zero_point_term_to_add_eV": {"r²SCAN+rVV10": -0.17}}, {"quantity": "largest rise", "definition": "Each method's own largest rise from one state to a later one, between the reactants and the products, among the states that it calculated. In r²SCAN+rVV10 it's from the path's end to the products apart.", "eV": {"r²SCAN+rVV10": 0.46, "HSE06-D3(BJ)": 0.52, "rev-vdW-DF2": 0.44, "RPBE": 0.3}, "agreement": "The slab's 3 methods with dispersion span 0.08 eV, or 17% of r²SCAN+rVV10's value.", "zero_point_term_to_add_eV": {"r²SCAN+rVV10": -0.06}}, {"quantity": "adsorption energy", "definition": "The energy of the path's start less that of the reactants apart. It's negative where the gas binds, before it reacts. Only places near the reacting sites were searched.", "eV": {"r²SCAN+rVV10": -0.46, "HSE06-D3(BJ)": -0.48, "rev-vdW-DF2": -0.44, "RPBE": -0.17}, "agreement": "The slab's 3 methods with dispersion agree on the sign, and span 0.04 eV, or 9% of r²SCAN+rVV10's value. RPBE, without dispersion, has the same sign as r²SCAN+rVV10.", "zero_point_term_to_add_eV": {"r²SCAN+rVV10": 0.05}}, {"quantity": "reaction energy", "definition": "The energy of the products apart less that of the reactants apart. It's negative where the step releases energy. The surface after was relaxed from this path's end, and may not be in its lowest form.", "eV": {"r²SCAN+rVV10": -0.09, "HSE06-D3(BJ)": -0.02, "rev-vdW-DF2": -0.22, "RPBE": -0.21}, "agreement": "The slab's 3 methods with dispersion agree on the sign, and span 0.20 eV. RPBE, without dispersion, has the same sign as r²SCAN+rVV10.", "zero_point_term_to_add_eV": {"r²SCAN+rVV10": 0.09}}, {"quantity": "reaction energy before anything leaves", "definition": "The energy of the path's end less that of the reactants apart.", "eV": {"r²SCAN+rVV10": -0.55, "HSE06-D3(BJ)": -0.49, "rev-vdW-DF2": -0.65, "RPBE": -0.34}, "agreement": "The slab's 3 methods with dispersion agree on the sign, and span 0.16 eV, or 29% of r²SCAN+rVV10's value. RPBE, without dispersion, has the same sign as r²SCAN+rVV10.", "zero_point_term_to_add_eV": {"r²SCAN+rVV10": 0.15}}, {"quantity": "desorption energy of what leaves", "definition": "The energy of the products apart less that of the path's end. It includes the surface's relaxation afterwards, and no barrier to it was searched for.", "eV": {"r²SCAN+rVV10": 0.46, "HSE06-D3(BJ)": 0.47, "rev-vdW-DF2": 0.44, "RPBE": 0.13}, "agreement": "The slab's 3 methods with dispersion agree on the sign, and span 0.03 eV, or 7% of r²SCAN+rVV10's value. RPBE, without dispersion, has the same sign as r²SCAN+rVV10.", "zero_point_term_to_add_eV": {"r²SCAN+rVV10": -0.06}}], "rate_constants": {"about": "log₁₀ of rates in s⁻¹ over one saddle at one site, by harmonic transition-state theory. Each takes its method's energies, and r²SCAN+rVV10's quantum vibrations of the atoms that the zero-point terms cover, with those under 50 cm⁻¹ raised to that. The spread is that of the methods with dispersion. It isn't the whole error, since tunnelling, other paths, anharmonic motion and the other atoms' entropy are left out. None is given where a barrier is too low for the theory, or from a molecule that the method binds by under 3kT. They haven't been checked against measurements, and aren't rates of growth or etching.", "tables": [{"of": "From the gas over the saddle. It's for a free site and an ideal gas at 1 Torr, and holds while adsorbed molecules mostly desorb again. None is given where they would mostly fill the site.", "rates": [{"celsius": 700, "log10_per_second": {"r²SCAN+rVV10": 3.8, "HSE06-D3(BJ)": 3.2, "rev-vdW-DF2": 4.7, "RPBE": 2.7}, "spread_in_decades": 1.5}, {"celsius": 900, "log10_per_second": {"r²SCAN+rVV10": 3.8, "HSE06-D3(BJ)": 3.3, "rev-vdW-DF2": 4.5, "RPBE": 2.9}, "spread_in_decades": 1.2}, {"celsius": 1100, "log10_per_second": {"r²SCAN+rVV10": 3.8, "HSE06-D3(BJ)": 3.4, "rev-vdW-DF2": 4.5, "RPBE": 3.0}, "spread_in_decades": 1.1}]}, {"of": "From the path's start over the saddle. The molecule can desorb instead, so this doesn't rank gases by how readily they react.", "rates": [{"celsius": 700, "log10_per_second": {"r²SCAN+rVV10": 10.3, "HSE06-D3(BJ)": 9.5, "rev-vdW-DF2": 11.2, "RPBE": null}, "spread_in_decades": 1.7}, {"celsius": 900, "log10_per_second": {"r²SCAN+rVV10": 10.6, "HSE06-D3(BJ)": 9.9, "rev-vdW-DF2": 11.3, "RPBE": null}, "spread_in_decades": 1.4}, {"celsius": 1100, "log10_per_second": {"r²SCAN+rVV10": 10.8, "HSE06-D3(BJ)": 10.2, "rev-vdW-DF2": 11.4, "RPBE": null}, "spread_in_decades": 1.2}]}, {"of": "Backwards from the path's end over the saddle. The molecule can desorb instead, so this doesn't rank gases by how readily they react.", "rates": [{"celsius": 700, "log10_per_second": {"r²SCAN+rVV10": 10.9, "HSE06-D3(BJ)": 10.5, "rev-vdW-DF2": 11.2, "RPBE": null}, "spread_in_decades": 0.7}, {"celsius": 900, "log10_per_second": {"r²SCAN+rVV10": 11.2, "HSE06-D3(BJ)": 10.9, "rev-vdW-DF2": 11.4, "RPBE": null}, "spread_in_decades": 0.5}, {"celsius": 1100, "log10_per_second": {"r²SCAN+rVV10": 11.4, "HSE06-D3(BJ)": 11.1, "rev-vdW-DF2": 11.6, "RPBE": null}, "spread_in_decades": 0.5}]}]}, "notes": ["In the potential, 9 of the 19 paths that were found reached the product with no saddle."], "states": {"about": "All of these are r²SCAN+rVV10's, unless a key names another method. An atom's number is its place in the cell, and a bonded neighbour is any atom within about 1.3 times the sum of the covalent radii, which at a saddle can be a mere contact. Energies count from the surface before the step, with any arriving gas far away. An imaginary wavenumber is from DFT's curvature along a direction that the optimiser's model gave, so its size is a lower limit. Stiff vibrations are the harmonic ones above 1300 cm⁻¹, of the atoms around the reacting bonds alone. Atoms' moments are Hirshfeld's. A slab's gap and edges are those of the whole thin slab at its k-points, surface states and underside included, so they aren't the material's own. Those points omit Γ, so they can overstate even the slab's gap, and serve only to compare states. Where a molecule has no bound empty level, its LUMO is a state of its box. The dipole is the whole cell's, and is positive where its positive end is on top.", "in_order": [{"state": "the surface before the step", "is": "a minimum", "lengths_Å": {"N5–H125": 1.02}, "stiff_vibrations_per_cm": [3454], "bonded_neighbours_Å": {"N5": "H125 1.02, Ga18 1.94, Ga15 1.96, Ga19 1.96", "H125": "N5 1.02"}, "bader_charges_e": {"N5": -1.47, "H125": 0.35}, "gap_eV": {"r²SCAN+rVV10": 3.11, "HSE06-D3(BJ)": 3.84}, "band_edges_from_the_vacuum_eV": {"r²SCAN+rVV10": {"highest_filled": -4.45, "lowest_empty": -1.34}, "HSE06-D3(BJ)": {"highest_filled": -4.94, "lowest_empty": -1.1}}, "dipole_e_Å": 0.14}, {"state": "the arriving gas", "is": "a molecule of NH₂", "stiff_vibrations_per_cm": [1534, 3362, 3455], "bonded_neighbours_Å": {"N127": "H129 1.03, H128 1.03"}, "bader_charges_e": {"N127": -0.67}, "moments_muB": {"molecule": 1.0, "N127": 0.9}, "homo_lumo_gap_eV": {"r²SCAN+rVV10": 3.94, "HSE06-D3(BJ)": 5.17}}, {"state": "the path's start", "is": "a minimum", "energy_eV": -0.46, "lengths_Å": {"N127–H125": 2.56, "N5–H125": 1.02}, "stiff_vibrations_per_cm": [1542, 3067, 3417, 3434], "bonded_neighbours_Å": {"N5": "H125 1.02, Ga18 1.94, Ga15 1.96, Ga19 1.96", "H125": "N5 1.02", "N127": "H129 1.03, H128 1.04"}, "bader_charges_e": {"N5": -1.48, "H125": 0.36, "N127": -0.79, "sum over the atoms from the gas": -0.04}, "moments_muB": {"cell": 1.0, "N127": 0.87}, "gap_eV": {"r²SCAN+rVV10": 1.09, "HSE06-D3(BJ)": 2.04}, "dipole_e_Å": 0.11}, {"state": "the saddle", "is": "a saddle", "energy_eV": -0.09, "lengths_Å": {"N127–H125": 1.26, "N5–H125": 1.25}, "angles_deg": {"N5–H125–N127": 161}, "imaginary_wavenumber_per_cm": 1479, "stiff_vibrations_per_cm": [1387, 1569, 3319, 3464], "bonded_neighbours_Å": {"N5": "H125 1.25, Ga18 1.93, Ga15 1.94, Ga19 1.94", "H125": "N5 1.25, N127 1.26", "N127": "H129 1.02, H128 1.03, H125 1.26"}, "bader_charges_e": {"N5": -1.41, "H125": 0.42, "N127": -0.93}, "moments_muB": {"cell": 1.0, "N127": 0.48, "N5": 0.34}, "gap_eV": {"r²SCAN+rVV10": 0.57, "HSE06-D3(BJ)": 1.43}, "dipole_e_Å": 0.02}, {"state": "the path's end", "is": "a minimum", "energy_eV": -0.55, "lengths_Å": {"N127–H125": 1.02, "N5–H125": 2.76}, "stiff_vibrations_per_cm": [1649, 1683, 3290, 3506, 3575], "bonded_neighbours_Å": {"N5": "Ga18 1.92, Ga19 1.93, Ga15 1.93", "H125": "N127 1.02", "N127": "H129 1.01, H125 1.02, H128 1.03"}, "bader_charges_e": {"N5": -1.25, "H125": 0.35, "N127": -1.12}, "moments_muB": {"cell": 1.0, "N5": 0.71}, "gap_eV": {"r²SCAN+rVV10": 0.69, "HSE06-D3(BJ)": 1.61}, "dipole_e_Å": 0.06}, {"state": "the surface after the step", "is": "a minimum", "bonded_neighbours_Å": {"N5": "Ga18 1.91, Ga19 1.92, Ga15 1.93"}, "bader_charges_e": {"N5": -1.24}, "moments_muB": {"cell": 1.0, "N5": 0.73}, "gap_eV": {"r²SCAN+rVV10": 0.77, "HSE06-D3(BJ)": 1.7}, "band_edges_from_the_vacuum_eV": {"r²SCAN+rVV10": {"highest_filled": -4.59, "lowest_empty": -3.82}, "HSE06-D3(BJ)": {"highest_filled": -5.07, "lowest_empty": -3.37}}, "dipole_e_Å": 0.04}, {"state": "the leaving gas", "is": "a molecule of NH₃", "lengths_Å": {"N127–H125": 1.01}, "stiff_vibrations_per_cm": [1669, 1670, 3474, 3593, 3594], "bonded_neighbours_Å": {"H125": "N127 1.01", "N127": "H128 1.01, H125 1.01, H129 1.01"}, "bader_charges_e": {"H125": 0.35, "N127": -1.05}, "homo_lumo_gap_eV": {"r²SCAN+rVV10": 6.23, "HSE06-D3(BJ)": 6.76}}]}, "structures": {"about": "Positions in Å of the reacting groups and the atoms that hold them, with the vacuum along +z. The slab is periodic in its plane, so two bonded atoms may be printed a cell apart. The minima and saddles are r²SCAN+rVV10's.", "the path's start": "N5 1.83 3.18 16.64; Ga15 0.95 1.53 16.05; Ga18 3.67 3.17 16.01; Ga19 0.96 4.83 16.06; H125 1.88 3.17 17.66; N127 2.76 1.35 19.24; H128 2.33 0.73 18.52; H129 2.24 1.15 20.10", "the saddle": "N5 1.83 3.17 16.57; Ga15 0.95 1.53 16.03; Ga18 3.68 3.18 15.99; Ga19 0.95 4.83 16.08; H125 2.05 3.03 17.79; N127 2.14 2.50 18.92; H128 2.02 1.51 18.68; H129 1.28 2.77 19.39", "the path's end": "N5 1.82 3.18 16.45; Ga15 0.94 1.51 16.05; Ga18 3.69 3.17 16.01; Ga19 0.95 4.85 16.07; H125 2.39 2.50 19.06; N127 2.85 1.60 19.19; H128 2.38 0.94 18.56; H129 2.66 1.31 20.14"}, "run_times": ["relaxations with the learned potential PET-MAD and D3(BJ) (126 atoms): 21 s on 8 vCPUs (Intel Xeon).", "search for the step's paths with the learned potential PET-MAD and D3(BJ) (129 atoms): 1,180 s on 16 vCPUs (Intel Xeon).", "r²SCAN+rVV10 relaxation in our DFT code, with the learned potential PET-MAD choosing the steps, 4 runs (125 to 129 atoms): 48 to 804 s each on 16 vCPUs (AMD EPYC).", "r²SCAN+rVV10 single point in our DFT code, with a search for lower electronic states, 7 runs (125 to 129 atoms): 240 to 364 s each on 16 vCPUs (AMD EPYC, AMD EPYC 9755, Intel Xeon, Intel Xeon 6975P-C).", "r²SCAN+rVV10 relaxation of a molecule in our DFT code, with the learned potential PET-MAD choosing the steps, 2 runs (3 to 4 atoms): 26 to 79 s each on 8 vCPUs (Intel Xeon).", "r²SCAN+rVV10 single point of a molecule in our DFT code, with a search for lower electronic states, 2 runs (3 to 4 atoms): 27 to 37 s each on 8 vCPUs (Intel Xeon).", "r²SCAN+rVV10 search for saddles and their ends in our DFT code, with the learned potential PET-MAD choosing the steps (129 atoms): 4,145 s on 16 vCPUs (AMD EPYC).", "rev-vdW-DF2 single point of a molecule in our DFT code, with a search for lower electronic states, 2 runs (3 to 4 atoms): 10 to 15 s each on 8 vCPUs (AMD EPYC, AMD EPYC 9755).", "RPBE single point of a molecule in our DFT code, with a search for lower electronic states, 2 runs (3 to 4 atoms): 9 to 31 s each on 8 vCPUs (Intel Xeon).", "HSE06-D3(BJ) single point of a molecule in our DFT code, with a search for lower electronic states, 2 runs (3 to 4 atoms): 12 to 20 s each on 8 vCPUs (AMD EPYC 9755, Intel Xeon).", "rev-vdW-DF2 single point in our DFT code, with a search for lower electronic states (126 atoms): 146 s on 16 vCPUs (AMD EPYC).", "RPBE single point in our DFT code, with a search for lower electronic states (126 atoms): 114 s on 16 vCPUs (AMD EPYC 9755).", "HSE06-D3(BJ) single point in our DFT code, with a search for lower electronic states (126 atoms): 1,635 s on 16 vCPUs (AMD EPYC 9755).", "rev-vdW-DF2 single points on 4 structures in our DFT code, with a search for lower electronic states (129 atoms): 1,055 s on 16 vCPUs (AMD EPYC 9755).", "RPBE single points on 4 structures in our DFT code, with a search for lower electronic states (129 atoms): 874 s on 16 vCPUs (Intel Xeon).", "HSE06-D3(BJ) single points on 4 structures in our DFT code, with a search for lower electronic states (129 atoms): 90 s on one H100.", "r²SCAN+rVV10 force constants by finite differences in our DFT code, 5 runs (125 to 129 atoms): 944 to 5,538 s each on 16 vCPUs (AMD EPYC 9755, Intel Xeon).", "r²SCAN+rVV10 force constants by finite differences in our DFT code, 2 runs (3 to 4 atoms): 87 to 90 s each on 8 vCPUs (AMD EPYC, Intel Xeon)."]}